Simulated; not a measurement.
{"material": "amorphous Ta₀.₈Zr₀.₂O₂.₄ on 4H-SiC", "family": "amorphous insulators on GaN and silicon carbide", "design": {"channel": "4H-SiC", "host": "Ta", "guest": "Zr", "share": 0.2, "nitrogen": 0}, "what": "one periodic stack of amorphous Ta₀.₈Zr₀.₂O₂.₄ and 4H-SiC(0001), with two interfaces", "formula": "Ta20Zr5C120H24O72Si120", "method": "Quenched from the melt with the learned potential PET-MAD, and partly relaxed in r²SCAN with the channel's inner planes held. The barriers use this stack's line-up, HSE06 edges for the channel, and dielectric-dependent PBE0 edges for the vibrating glass. The channel is two mirrored halves, whose backs are capped with hydrogen and face each other across a gap.", "check_against_measurements": {"summary": "Barriers for holes were compared with 18 photoemission values from three groups, mostly of simple oxides on GaN. A change of insulator within one group's values was 0.63 eV off, against 1.03 eV for predicting no change, but among the metal oxides alone it was hardly better than predicting no change. Barriers for electrons failed the same check (1.6 eV off, no better than no change), and oxynitrides, the interface's own dipole and the other properties are unchecked.", "properties": {"barrier for holes": {"bar": "missed, with an error in a change of 0.63 eV, where 0.5 was allowed and predicting no change gives 1.03", "least_change_taken_as_resolved": "0.65 eV"}}, "failed": {"barrier for electrons": "an error in a change of 1.63 eV, against a bar of 0.50 and 1.60 for predicting no change"}}, "known_limit": "Against 12 measured cases on GaN and SiC, ten of this method's conduction edges were within about 0.8 eV, as often high as low. MgO's was about 3 eV too low, and that of an oxide of Al and Ti 1.5 eV too high. So a change in the barrier for electrons between insulators was no better than predicting none.", "caveats": ["By our own rule, a cell is partly crystallised if its cations' strongest Bragg peak is over half a perfect crystal's. Glassy ones have 0.15 to 0.4 of it, and some lie between.", "The hybrid's gaps of these glasses can miss those of real films by about 2 eV either way. Silica's is 9.9 eV against a measured 8.9 (Afanas'ev and Stesmans, 2000), and MgO's barriers on GaN are 2.3 eV for holes and 0.1 for electrons, against a measured 1.2 and 2.8 (Supardan and colleagues, 2019)."], "quench_ps": 13.8, "partly_crystallised": false, "strongest_bragg_peak_of_the_cations": 0.327, "barriers_ev": {"electrons": 0.259, "holes": 2.167}, "r2scan_gap_at_one_k_point_ev": 2.291, "largest_force_left_ev_angstrom": 0.082, "structure_from_learned_potential": {"lattice_angstrom": [[9.228, 5.328, 0.0], [-9.228, 5.328, 0.0], [0.0, 0.0, 43.042]], "sites_fractional": [["Si", 0.9979, 0.5, 0.6378], ["Si", 0.1573, 0.8348, 0.6399], ["Si", 0.9955, 0.9991, 0.6365], ["Si", 0.1665, 0.3351, 0.6339], ["Si", 0.3298, 0.6692, 0.6344], ["Si", 0.3317, 0.1767, 0.6392], ["Si", 0.5026, 0.5019, 0.6348], ["Si", 0.6571, 0.8291, 0.6371], ["Si", 0.4991, 0.9985, 0.6382], ["Si", 0.6625, 0.327, 0.6375], ["Si", 0.8323, 0.6726, 0.6389], ["Si", 0.8322, 0.1657, 0.6347], ["C", 0.1607, 0.6682, 0.6231], ["C", 0.3307, 0.0035, 0.6259], ["C", 0.1632, 0.1666, 0.6221], ["C", 0.3333, 0.5015, 0.6212], ["C", 0.4963, 0.8342, 0.6209], ["C", 0.4998, 0.3333, 0.622], ["C", 0.6669, 0.6687, 0.6221], ["C", 0.8279, 0.9969, 0.6225], ["C", 0.6649, 0.1638, 0.6217], ["C", 0.8306, 0.5009, 0.6249], ["C", 0.9963, 0.8343, 0.6218], ["C", 0.9989, 0.3351, 0.6216], ["Si", 0.165, 0.6674, 0.5787], ["Si", 0.3326, 0.0007, 0.5799], ["Si", 0.1663, 0.166, 0.5782], ["Si", 0.3336, 0.5003, 0.5776], ["Si", 0.4998, 0.834, 0.5779], ["Si", 0.4999, 0.3327, 0.5783], ["Si", 0.6674, 0.6674, 0.5783], ["Si", 0.8319, 0.9988, 0.5783], ["Si", 0.6658, 0.1657, 0.5781], ["Si", 0.833, 0.5006, 0.5794], ["Si", 0.9994, 0.8333, 0.5785], ["Si", 0.9998, 0.334, 0.5778], ["C", 0.1667, 0.5, 0.5637], ["C", 0.3333, 0.8333, 0.5637], ["C", 0.1667, 1.0, 0.5637], ["C", 0.3333, 0.3333, 0.5637], ["C", 0.5, 0.6667, 0.5637], ["C", 0.5, 0.1667, 0.5637], ["C", 0.6667, 0.5, 0.5637], ["C", 0.8333, 0.8333, 0.5637], ["C", 0.6667, 1.0, 0.5637], ["C", 0.8333, 0.3333, 0.5637], ["C", 0.0, 0.6667, 0.5637], ["C", 0.0, 0.1667, 0.5637], ["Si", 0.1667, 0.5, 0.5197], ["Si", 0.3333, 0.8333, 0.5197], ["Si", 0.1667, 1.0, 0.5197], ["Si", 0.3333, 0.3333, 0.5197], ["Si", 0.5, 0.6667, 0.5197], ["Si", 0.5, 0.1667, 0.5197], ["Si", 0.6667, 0.5, 0.5197], ["Si", 0.8333, 0.8333, 0.5197], ["Si", 0.6667, 1.0, 0.5197], ["Si", 0.8333, 0.3333, 0.5197], ["Si", 0.0, 0.6667, 0.5197], ["Si", 0.0, 0.1667, 0.5197], ["C", 0.1667, 0.6667, 0.505], ["C", 0.3333, 0.0, 0.505], ["C", 0.1667, 0.1667, 0.505], ["C", 0.3333, 0.5, 0.505], ["C", 0.5, 0.8333, 0.505], ["C", 0.5, 0.3333, 0.505], ["C", 0.6667, 0.6667, 0.505], ["C", 0.8333, 0.0, 0.505], ["C", 0.6667, 0.1667, 0.505], ["C", 0.8333, 0.5, 0.505], ["C", 0.0, 0.8333, 0.505], ["C", 0.0, 0.3333, 0.505], ["Si", 0.1667, 0.6667, 0.4612], ["Si", 0.3333, 0.0, 0.4612], ["Si", 0.1667, 0.1667, 0.4612], ["Si", 0.3333, 0.5, 0.4612], ["Si", 0.5, 0.8333, 0.4612], ["Si", 0.5, 0.3333, 0.4612], ["Si", 0.6667, 0.6667, 0.4612], ["Si", 0.8333, 0.0, 0.4612], ["Si", 0.6667, 0.1667, 0.4612], ["Si", 0.8333, 0.5, 0.4612], ["Si", 0.0, 0.8333, 0.4612], ["Si", 0.0, 0.3333, 0.4612], ["C", 1.0, 0.5, 0.4467], ["C", 0.1667, 0.8333, 0.4467], ["C", 0.0, 0.0, 0.4467], ["C", 0.1667, 0.3333, 0.4467], ["C", 0.3333, 0.6667, 0.4467], ["C", 0.3333, 0.1667, 0.4467], ["C", 0.5, 0.5, 0.4467], ["C", 0.6667, 0.8333, 0.4467], ["C", 0.5, 1.0, 0.4467], ["C", 0.6667, 0.3333, 0.4467], ["C", 0.8333, 0.6667, 0.4467], ["C", 0.8333, 0.1667, 0.4467], ["Si", 1.0, 0.5, 0.4027], ["Si", 0.1667, 0.8333, 0.4027], ["Si", 0.0, 0.0, 0.4027], ["Si", 0.1667, 0.3333, 0.4027], ["Si", 0.3333, 0.6667, 0.4027], ["Si", 0.3333, 0.1667, 0.4027], ["Si", 0.5, 0.5, 0.4027], ["Si", 0.6667, 0.8333, 0.4027], ["Si", 0.5, 1.0, 0.4027], ["Si", 0.6667, 0.3333, 0.4027], ["Si", 0.8333, 0.6667, 0.4027], ["Si", 0.8333, 0.1667, 0.4027], ["C", 0.1667, 0.6667, 0.388], ["C", 0.3333, 0.0, 0.388], ["C", 0.1667, 0.1667, 0.388], ["C", 0.3333, 0.5, 0.388], ["C", 0.5, 0.8333, 0.388], ["C", 0.5, 0.3333, 0.388], ["C", 0.6667, 0.6667, 0.388], ["C", 0.8333, 0.0, 0.388], ["C", 0.6667, 0.1667, 0.388], ["C", 0.8333, 0.5, 0.388], ["C", 0.0, 0.8333, 0.388], ["C", 0.0, 0.3333, 0.388], ["H", 0.1667, 0.6667, 0.3632], ["H", 0.3333, 0.0, 0.3632], ["H", 0.1667, 0.1667, 0.3632], ["H", 0.3333, 0.5, 0.3632], ["H", 0.5, 0.8333, 0.3632], ["H", 0.5, 0.3333, 0.3632], ["H", 0.6667, 0.6667, 0.3632], ["H", 0.8333, 0.0, 0.3632], ["H", 0.6667, 0.1667, 0.3632], ["H", 0.8333, 0.5, 0.3632], ["H", 0.0, 0.8333, 0.3632], ["H", 0.0, 0.3333, 0.3632], ["Si", 0.001, 0.5062, 1.0], ["Si", 0.1748, 0.8358, 0.9979], ["Si", 0.0034, 0.0063, 0.9994], ["Si", 0.1677, 0.3362, 0.9996], ["Si", 0.3386, 0.6713, 0.001], ["Si", 0.3341, 0.1718, 0.002], ["Si", 0.5012, 0.5049, 0.0002], ["Si", 0.6724, 0.8463, 0.9992], ["Si", 0.5016, 0.0052, 0.9997], ["Si", 0.6613, 0.3367, 0.998], ["Si", 0.8313, 0.667, 0.9974], ["Si", 0.834, 0.1731, 0.0015], ["C", 0.1694, 0.6694, 0.0145], ["C", 0.335, 0.0027, 0.0145], ["C", 0.1674, 0.1707, 0.0155], ["C", 0.3343, 0.5027, 0.0143], ["C", 0.5036, 0.8402, 0.0147], ["C", 0.5009, 0.3392, 0.0155], ["C", 0.6693, 0.6745, 0.0132], ["C", 0.8374, 0.0069, 0.0152], ["C", 0.6652, 0.1719, 0.0142], ["C", 0.8313, 0.5016, 0.0134], ["C", 0.0027, 0.8342, 0.0115], ["C", 0.002, 0.3395, 0.0142], ["Si", 0.1669, 0.6672, 0.0584], ["Si", 0.3334, 0.9998, 0.0584], ["Si", 0.1665, 0.1673, 0.0587], ["Si", 0.3335, 0.5001, 0.0584], ["Si", 0.501, 0.8349, 0.0585], ["Si", 0.5006, 0.3346, 0.0587], ["Si", 0.6675, 0.6684, 0.0577], ["Si", 0.834, 0.0009, 0.0586], ["Si", 0.6658, 0.1676, 0.0583], ["Si", 0.8325, 0.5001, 0.0578], ["Si", 0.0005, 0.833, 0.0571], ["Si", 0.0005, 0.3345, 0.0583], ["C", 0.1667, 0.5, 0.073], ["C", 0.3333, 0.8333, 0.073], ["C", 0.1667, 1.0, 0.073], ["C", 0.3333, 0.3333, 0.073], ["C", 0.5, 0.6667, 0.073], ["C", 0.5, 0.1667, 0.073], ["C", 0.6667, 0.5, 0.073], ["C", 0.8333, 0.8333, 0.073], ["C", 0.6667, 1.0, 0.073], ["C", 0.8333, 0.3333, 0.073], ["C", 0.0, 0.6667, 0.073], ["C", 0.0, 0.1667, 0.073], ["Si", 0.1667, 0.5, 0.117], ["Si", 0.3333, 0.8333, 0.117], ["Si", 0.1667, 1.0, 0.117], ["Si", 0.3333, 0.3333, 0.117], ["Si", 0.5, 0.6667, 0.117], ["Si", 0.5, 0.1667, 0.117], ["Si", 0.6667, 0.5, 0.117], ["Si", 0.8333, 0.8333, 0.117], ["Si", 0.6667, 1.0, 0.117], ["Si", 0.8333, 0.3333, 0.117], ["Si", 0.0, 0.6667, 0.117], ["Si", 0.0, 0.1667, 0.117], ["C", 0.1667, 0.6667, 0.1316], ["C", 0.3333, 0.0, 0.1316], ["C", 0.1667, 0.1667, 0.1316], ["C", 0.3333, 0.5, 0.1316], ["C", 0.5, 0.8333, 0.1316], ["C", 0.5, 0.3333, 0.1316], ["C", 0.6667, 0.6667, 0.1316], ["C", 0.8333, 0.0, 0.1316], ["C", 0.6667, 0.1667, 0.1316], ["C", 0.8333, 0.5, 0.1316], ["C", 0.0, 0.8333, 0.1316], ["C", 0.0, 0.3333, 0.1316], ["Si", 0.1667, 0.6667, 0.1755], ["Si", 0.3333, 0.0, 0.1755], ["Si", 0.1667, 0.1667, 0.1755], ["Si", 0.3333, 0.5, 0.1755], ["Si", 0.5, 0.8333, 0.1755], ["Si", 0.5, 0.3333, 0.1755], ["Si", 0.6667, 0.6667, 0.1755], ["Si", 0.8333, 0.0, 0.1755], ["Si", 0.6667, 0.1667, 0.1755], ["Si", 0.8333, 0.5, 0.1755], ["Si", 0.0, 0.8333, 0.1755], ["Si", 0.0, 0.3333, 0.1755], ["C", 1.0, 0.5, 0.19], ["C", 0.1667, 0.8333, 0.19], ["C", 0.0, 0.0, 0.19], ["C", 0.1667, 0.3333, 0.19], ["C", 0.3333, 0.6667, 0.19], ["C", 0.3333, 0.1667, 0.19], ["C", 0.5, 0.5, 0.19], ["C", 0.6667, 0.8333, 0.19], ["C", 0.5, 1.0, 0.19], ["C", 0.6667, 0.3333, 0.19], ["C", 0.8333, 0.6667, 0.19], ["C", 0.8333, 0.1667, 0.19], ["Si", 1.0, 0.5, 0.234], ["Si", 0.1667, 0.8333, 0.234], ["Si", 0.0, 0.0, 0.234], ["Si", 0.1667, 0.3333, 0.234], ["Si", 0.3333, 0.6667, 0.234], ["Si", 0.3333, 0.1667, 0.234], ["Si", 0.5, 0.5, 0.234], ["Si", 0.6667, 0.8333, 0.234], ["Si", 0.5, 1.0, 0.234], ["Si", 0.6667, 0.3333, 0.234], ["Si", 0.8333, 0.6667, 0.234], ["Si", 0.8333, 0.1667, 0.234], ["C", 0.1667, 0.6667, 0.2486], ["C", 0.3333, 0.0, 0.2486], ["C", 0.1667, 0.1667, 0.2486], ["C", 0.3333, 0.5, 0.2486], ["C", 0.5, 0.8333, 0.2486], ["C", 0.5, 0.3333, 0.2486], ["C", 0.6667, 0.6667, 0.2486], ["C", 0.8333, 0.0, 0.2486], ["C", 0.6667, 0.1667, 0.2486], ["C", 0.8333, 0.5, 0.2486], ["C", 0.0, 0.8333, 0.2486], ["C", 0.0, 0.3333, 0.2486], ["H", 0.1667, 0.6667, 0.2735], ["H", 0.3333, 0.0, 0.2735], ["H", 0.1667, 0.1667, 0.2735], ["H", 0.3333, 0.5, 0.2735], ["H", 0.5, 0.8333, 0.2735], ["H", 0.5, 0.3333, 0.2735], ["H", 0.6667, 0.6667, 0.2735], ["H", 0.8333, 0.0, 0.2735], ["H", 0.6667, 0.1667, 0.2735], ["H", 0.8333, 0.5, 0.2735], ["H", 0.0, 0.8333, 0.2735], ["H", 0.0, 0.3333, 0.2735], ["Zr", 0.643, 0.1631, 0.709], ["O", 0.2086, 0.0815, 0.9146], ["O", 0.6645, 0.1743, 0.91], ["O", 0.3483, 0.9611, 0.9053], ["O", 0.3386, 0.1737, 0.9647], ["Ta", 0.9986, 0.3247, 0.6993], ["O", 0.6203, 0.9482, 0.7272], ["O", 0.6765, 0.7138, 0.8395], ["Ta", 0.0029, 0.5808, 0.9205], ["Ta", 0.3511, 0.3917, 0.7011], ["O", 0.1237, 0.8301, 0.6768], ["Zr", 0.9278, 0.087, 0.8397], ["Ta", 0.5876, 0.154, 0.8071], ["O", 0.2863, 0.7235, 0.789], ["O", 0.6257, 0.8098, 0.6745], ["O", 0.6363, 0.3354, 0.9601], ["O", 0.9737, 0.6931, 0.7371], ["O", 0.3929, 0.3155, 0.735], ["O", 0.7195, 0.3797, 0.7311], ["O", 0.2069, 0.8299, 0.9604], ["Ta", 0.1713, 0.7486, 0.758], ["O", 0.3295, 0.2234, 0.6757], ["O", 0.8098, 0.6424, 0.9592], ["O", 0.2063, 0.6599, 0.9096], ["Ta", 0.1739, 0.3293, 0.7763], ["Ta", 0.7418, 0.9464, 0.763], ["O", 0.856, 0.897, 0.7343], ["O", 0.1585, 0.9989, 0.7233], ["O", 0.3474, 0.4881, 0.7867], ["O", 0.6299, 0.23, 0.8486], ["O", 0.5022, 0.4999, 0.6727], ["O", 0.8392, 0.6991, 0.6768], ["Zr", 0.0956, 0.1788, 0.9293], ["O", 0.3577, 0.6884, 0.9634], ["O", 0.5401, 0.8617, 0.9113], ["Ta", 0.642, 0.5198, 0.931], ["O", 0.4526, 0.1889, 0.7885], ["O", 0.2979, 0.7671, 0.7269], ["Ta", 0.7151, 0.0374, 0.9325], ["Ta", 0.7822, 0.3299, 0.8787], ["O", 0.4639, 0.9627, 0.8233], ["O", 0.7917, 0.488, 0.9075], ["Ta", 0.9784, 0.8556, 0.7046], ["O", 0.1916, 0.8314, 0.8497], ["O", 0.8933, 0.266, 0.8473], ["O", 0.6853, 0.884, 0.9618], ["Ta", 0.4716, 0.7757, 0.7037], ["O", 0.8601, 0.2447, 0.7292], ["O", 0.0015, 0.5232, 0.9617], ["O", 0.7671, 0.3635, 0.7939], ["O", 0.0097, 0.5794, 0.7827], ["O", 0.8216, 0.176, 0.9637], ["O", 0.0085, 0.0232, 0.9622], ["O", 0.3089, 0.123, 0.8581], ["O", 0.4619, 0.4409, 0.8392], ["Ta", 0.1541, 0.9413, 0.8815], ["O", 0.9994, 0.4775, 0.6771], ["O", 0.0078, 0.3282, 0.7892], ["O", 0.1585, 0.3607, 0.7301], ["O", 0.9891, 0.9948, 0.6746], ["O", 0.46, 0.0999, 0.7305], ["Ta", 0.3499, 0.8127, 0.9322], ["Zr", 0.4472, 0.1606, 0.9292], ["O", 0.4273, 0.7127, 0.8546], ["O", 0.5037, 0.0085, 0.96], ["O", 0.8501, 0.1763, 0.6733], ["Ta", 0.9668, 0.4436, 0.8198], ["O", 0.3305, 0.6765, 0.6719], ["O", 0.0178, 0.9862, 0.8637], ["O", 0.0308, 0.764, 0.9037], ["Ta", 0.3103, 0.7714, 0.8315], ["Ta", 0.8127, 0.5078, 0.7611], ["O", 0.8763, 0.0124, 0.7977], ["O", 0.643, 0.6639, 0.9043], ["O", 0.4335, 0.5959, 0.7191], ["O", 0.5148, 0.9898, 0.6761], ["O", 0.1747, 0.1592, 0.7724], ["O", 0.2225, 0.9245, 0.7748], ["O", 0.8853, 0.0864, 0.9118], ["O", 0.2094, 0.3124, 0.8909], ["O", 0.1697, 0.3431, 0.6733], ["Zr", 0.5542, 0.5894, 0.8041], ["O", 0.7317, 0.9672, 0.862], ["O", 0.1484, 0.5621, 0.8356], ["O", 0.6879, 0.5662, 0.776], ["O", 0.6522, 0.2934, 0.6743], ["O", 0.6793, 0.0823, 0.7807], ["Ta", 0.611, 0.7757, 0.8728], ["O", 0.5112, 0.5098, 0.9621], ["O", 0.1494, 0.2527, 0.8263], ["Ta", 0.3124, 0.1113, 0.7515], ["O", 0.5058, 0.3491, 0.9082], ["O", 0.8652, 0.4922, 0.8494], ["O", 0.6044, 0.7776, 0.7797], ["O", 0.9701, 0.4095, 0.9004], ["Ta", 0.2951, 0.2881, 0.8558], ["O", 0.1637, 0.3315, 0.9618]]}, "structure_after_r2scan": {"lattice_angstrom": [[9.228, 5.328, 0.0], [-9.228, 5.328, 0.0], [0.0, 0.0, 43.042]], "sites_fractional": [["Si", 0.9994, 0.4987, 0.6373], ["Si", 0.158, 0.8315, 0.6395], ["Si", 0.996, 0.996, 0.6368], ["Si", 0.1677, 0.3333, 0.6338], ["Si", 0.331, 0.6678, 0.6345], ["Si", 0.3319, 0.1727, 0.6388], ["Si", 0.5024, 0.4987, 0.6351], ["Si", 0.6574, 0.8261, 0.6371], ["Si", 0.5002, 0.9965, 0.6381], ["Si", 0.6634, 0.3253, 0.6374], ["Si", 0.8322, 0.6687, 0.6384], ["Si", 0.8328, 0.1635, 0.635], ["C", 0.1622, 0.6663, 0.6228], ["C", 0.3313, 0.0008, 0.6259], ["C", 0.1634, 0.1641, 0.6222], ["C", 0.3341, 0.5001, 0.6213], ["C", 0.4973, 0.8325, 0.6209], ["C", 0.5002, 0.3309, 0.622], ["C", 0.6666, 0.6657, 0.6221], ["C", 0.8286, 0.995, 0.6229], ["C", 0.6661, 0.1625, 0.6217], ["C", 0.8314, 0.4984, 0.6246], ["C", 0.9969, 0.8321, 0.6217], ["C", 0.9996, 0.333, 0.6217], ["Si", 0.1652, 0.6669, 0.5786], ["Si", 0.3328, 0.0002, 0.5798], ["Si", 0.1662, 0.1655, 0.5782], ["Si", 0.3338, 0.5002, 0.5776], ["Si", 0.4999, 0.8337, 0.5779], ["Si", 0.5001, 0.3323, 0.5783], ["Si", 0.6672, 0.6668, 0.5783], ["Si", 0.8319, 0.9983, 0.5784], ["Si", 0.6661, 0.1654, 0.5782], ["Si", 0.833, 0.5001, 0.5792], ["Si", 0.9994, 0.833, 0.5784], ["Si", 0.9998, 0.3336, 0.5777], ["C", 0.1667, 0.5, 0.5637], ["C", 0.3333, 0.8333, 0.5637], ["C", 0.1667, 1.0, 0.5637], ["C", 0.3333, 0.3333, 0.5637], ["C", 0.5, 0.6667, 0.5637], ["C", 0.5, 0.1667, 0.5637], ["C", 0.6667, 0.5, 0.5637], ["C", 0.8333, 0.8333, 0.5637], ["C", 0.6667, 1.0, 0.5637], ["C", 0.8333, 0.3333, 0.5637], ["C", 0.0, 0.6667, 0.5637], ["C", 0.0, 0.1667, 0.5637], ["Si", 0.1667, 0.5, 0.5197], ["Si", 0.3333, 0.8333, 0.5197], ["Si", 0.1667, 1.0, 0.5197], ["Si", 0.3333, 0.3333, 0.5197], ["Si", 0.5, 0.6667, 0.5197], ["Si", 0.5, 0.1667, 0.5197], ["Si", 0.6667, 0.5, 0.5197], ["Si", 0.8333, 0.8333, 0.5197], ["Si", 0.6667, 1.0, 0.5197], ["Si", 0.8333, 0.3333, 0.5197], ["Si", 0.0, 0.6667, 0.5197], ["Si", 0.0, 0.1667, 0.5197], ["C", 0.1667, 0.6667, 0.505], ["C", 0.3333, 0.0, 0.505], ["C", 0.1667, 0.1667, 0.505], ["C", 0.3333, 0.5, 0.505], ["C", 0.5, 0.8333, 0.505], ["C", 0.5, 0.3333, 0.505], ["C", 0.6667, 0.6667, 0.505], ["C", 0.8333, 0.0, 0.505], ["C", 0.6667, 0.1667, 0.505], ["C", 0.8333, 0.5, 0.505], ["C", 0.0, 0.8333, 0.505], ["C", 0.0, 0.3333, 0.505], ["Si", 0.1667, 0.6667, 0.4612], ["Si", 0.3333, 0.0, 0.4612], ["Si", 0.1667, 0.1667, 0.4612], ["Si", 0.3333, 0.5, 0.4612], ["Si", 0.5, 0.8333, 0.4612], ["Si", 0.5, 0.3333, 0.4612], ["Si", 0.6667, 0.6667, 0.4612], ["Si", 0.8333, 0.0, 0.4612], ["Si", 0.6667, 0.1667, 0.4612], ["Si", 0.8333, 0.5, 0.4612], ["Si", 0.0, 0.8333, 0.4612], ["Si", 0.0, 0.3333, 0.4612], ["C", 1.0, 0.5, 0.4467], ["C", 0.1667, 0.8333, 0.4467], ["C", 0.0, 0.0, 0.4467], ["C", 0.1667, 0.3333, 0.4467], ["C", 0.3333, 0.6667, 0.4467], ["C", 0.3333, 0.1667, 0.4467], ["C", 0.5, 0.5, 0.4467], ["C", 0.6667, 0.8333, 0.4467], ["C", 0.5, 1.0, 0.4467], ["C", 0.6667, 0.3333, 0.4467], ["C", 0.8333, 0.6667, 0.4467], ["C", 0.8333, 0.1667, 0.4467], ["Si", 1.0, 0.5, 0.4027], ["Si", 0.1667, 0.8333, 0.4027], ["Si", 0.0, 0.0, 0.4027], ["Si", 0.1667, 0.3333, 0.4027], ["Si", 0.3333, 0.6667, 0.4027], ["Si", 0.3333, 0.1667, 0.4027], ["Si", 0.5, 0.5, 0.4027], ["Si", 0.6667, 0.8333, 0.4027], ["Si", 0.5, 1.0, 0.4027], ["Si", 0.6667, 0.3333, 0.4027], ["Si", 0.8333, 0.6667, 0.4027], ["Si", 0.8333, 0.1667, 0.4027], ["C", 0.1667, 0.6667, 0.388], ["C", 0.3333, 0.0, 0.388], ["C", 0.1667, 0.1667, 0.388], ["C", 0.3333, 0.5, 0.388], ["C", 0.5, 0.8333, 0.388], ["C", 0.5, 0.3333, 0.388], ["C", 0.6667, 0.6667, 0.388], ["C", 0.8333, 0.0, 0.388], ["C", 0.6667, 0.1667, 0.388], ["C", 0.8333, 0.5, 0.388], ["C", 0.0, 0.8333, 0.388], ["C", 0.0, 0.3333, 0.388], ["H", 0.1667, 0.6667, 0.3632], ["H", 0.3333, 0.0, 0.3632], ["H", 0.1667, 0.1667, 0.3632], ["H", 0.3333, 0.5, 0.3632], ["H", 0.5, 0.8333, 0.3632], ["H", 0.5, 0.3333, 0.3632], ["H", 0.6667, 0.6667, 0.3632], ["H", 0.8333, 0.0, 0.3632], ["H", 0.6667, 0.1667, 0.3632], ["H", 0.8333, 0.5, 0.3632], ["H", 0.0, 0.8333, 0.3632], ["H", 0.0, 0.3333, 0.3632], ["Si", 0.0011, 0.5023, 0.0002], ["Si", 0.1754, 0.8324, 0.9979], ["Si", 0.0033, 0.0022, 0.9998], ["Si", 0.1671, 0.3325, 0.9999], ["Si", 0.3386, 0.6672, 0.0015], ["Si", 0.3337, 0.1688, 0.0017], ["Si", 0.5009, 0.5011, 0.0003], ["Si", 0.6723, 0.842, 0.9997], ["Si", 0.5018, 0.0015, 1.0], ["Si", 0.6618, 0.3329, 0.9986], ["Si", 0.8313, 0.6635, 0.9977], ["Si", 0.8338, 0.1693, 0.0017], ["C", 0.1693, 0.6661, 0.0145], ["C", 0.3353, 0.0006, 0.0143], ["C", 0.1675, 0.1676, 0.0155], ["C", 0.3343, 0.4992, 0.0144], ["C", 0.5035, 0.8368, 0.0149], ["C", 0.5007, 0.3358, 0.0153], ["C", 0.669, 0.6709, 0.0132], ["C", 0.8375, 0.0037, 0.0153], ["C", 0.6656, 0.1686, 0.0143], ["C", 0.8318, 0.4987, 0.0135], ["C", 0.0028, 0.8309, 0.0115], ["C", 0.0015, 0.3361, 0.0142], ["Si", 0.1669, 0.6666, 0.0584], ["Si", 0.3334, 0.9995, 0.0583], ["Si", 0.1666, 0.1669, 0.0587], ["Si", 0.3334, 0.4993, 0.0584], ["Si", 0.5009, 0.8344, 0.0586], ["Si", 0.5003, 0.3339, 0.0586], ["Si", 0.6674, 0.6677, 0.0578], ["Si", 0.8341, 0.0005, 0.0586], ["Si", 0.6658, 0.167, 0.0584], ["Si", 0.8325, 0.4994, 0.0579], ["Si", 0.0005, 0.8323, 0.0572], ["Si", 0.0004, 0.3339, 0.0584], ["C", 0.1667, 0.5, 0.073], ["C", 0.3333, 0.8333, 0.073], ["C", 0.1667, 1.0, 0.073], ["C", 0.3333, 0.3333, 0.073], ["C", 0.5, 0.6667, 0.073], ["C", 0.5, 0.1667, 0.073], ["C", 0.6667, 0.5, 0.073], ["C", 0.8333, 0.8333, 0.073], ["C", 0.6667, 1.0, 0.073], ["C", 0.8333, 0.3333, 0.073], ["C", 0.0, 0.6667, 0.073], ["C", 0.0, 0.1667, 0.073], ["Si", 0.1667, 0.5, 0.117], ["Si", 0.3333, 0.8333, 0.117], ["Si", 0.1667, 1.0, 0.117], ["Si", 0.3333, 0.3333, 0.117], ["Si", 0.5, 0.6667, 0.117], ["Si", 0.5, 0.1667, 0.117], ["Si", 0.6667, 0.5, 0.117], ["Si", 0.8333, 0.8333, 0.117], ["Si", 0.6667, 1.0, 0.117], ["Si", 0.8333, 0.3333, 0.117], ["Si", 0.0, 0.6667, 0.117], ["Si", 0.0, 0.1667, 0.117], ["C", 0.1667, 0.6667, 0.1316], ["C", 0.3333, 0.0, 0.1316], ["C", 0.1667, 0.1667, 0.1316], ["C", 0.3333, 0.5, 0.1316], ["C", 0.5, 0.8333, 0.1316], ["C", 0.5, 0.3333, 0.1316], ["C", 0.6667, 0.6667, 0.1316], ["C", 0.8333, 0.0, 0.1316], ["C", 0.6667, 0.1667, 0.1316], ["C", 0.8333, 0.5, 0.1316], ["C", 0.0, 0.8333, 0.1316], ["C", 0.0, 0.3333, 0.1316], ["Si", 0.1667, 0.6667, 0.1755], ["Si", 0.3333, 0.0, 0.1755], ["Si", 0.1667, 0.1667, 0.1755], ["Si", 0.3333, 0.5, 0.1755], ["Si", 0.5, 0.8333, 0.1755], ["Si", 0.5, 0.3333, 0.1755], ["Si", 0.6667, 0.6667, 0.1755], ["Si", 0.8333, 0.0, 0.1755], ["Si", 0.6667, 0.1667, 0.1755], ["Si", 0.8333, 0.5, 0.1755], ["Si", 0.0, 0.8333, 0.1755], ["Si", 0.0, 0.3333, 0.1755], ["C", 1.0, 0.5, 0.19], ["C", 0.1667, 0.8333, 0.19], ["C", 0.0, 0.0, 0.19], ["C", 0.1667, 0.3333, 0.19], ["C", 0.3333, 0.6667, 0.19], ["C", 0.3333, 0.1667, 0.19], ["C", 0.5, 0.5, 0.19], ["C", 0.6667, 0.8333, 0.19], ["C", 0.5, 1.0, 0.19], ["C", 0.6667, 0.3333, 0.19], ["C", 0.8333, 0.6667, 0.19], ["C", 0.8333, 0.1667, 0.19], ["Si", 1.0, 0.5, 0.234], ["Si", 0.1667, 0.8333, 0.234], ["Si", 0.0, 0.0, 0.234], ["Si", 0.1667, 0.3333, 0.234], ["Si", 0.3333, 0.6667, 0.234], ["Si", 0.3333, 0.1667, 0.234], ["Si", 0.5, 0.5, 0.234], ["Si", 0.6667, 0.8333, 0.234], ["Si", 0.5, 1.0, 0.234], ["Si", 0.6667, 0.3333, 0.234], ["Si", 0.8333, 0.6667, 0.234], ["Si", 0.8333, 0.1667, 0.234], ["C", 0.1667, 0.6667, 0.2486], ["C", 0.3333, 0.0, 0.2486], ["C", 0.1667, 0.1667, 0.2486], ["C", 0.3333, 0.5, 0.2486], ["C", 0.5, 0.8333, 0.2486], ["C", 0.5, 0.3333, 0.2486], ["C", 0.6667, 0.6667, 0.2486], ["C", 0.8333, 0.0, 0.2486], ["C", 0.6667, 0.1667, 0.2486], ["C", 0.8333, 0.5, 0.2486], ["C", 0.0, 0.8333, 0.2486], ["C", 0.0, 0.3333, 0.2486], ["H", 0.1667, 0.6667, 0.2735], ["H", 0.3333, 0.0, 0.2735], ["H", 0.1667, 0.1667, 0.2735], ["H", 0.3333, 0.5, 0.2735], ["H", 0.5, 0.8333, 0.2735], ["H", 0.5, 0.3333, 0.2735], ["H", 0.6667, 0.6667, 0.2735], ["H", 0.8333, 0.0, 0.2735], ["H", 0.6667, 0.1667, 0.2735], ["H", 0.8333, 0.5, 0.2735], ["H", 0.0, 0.8333, 0.2735], ["H", 0.0, 0.3333, 0.2735], ["Zr", 0.6426, 0.16, 0.7085], ["O", 0.2057, 0.0634, 0.9147], ["O", 0.6677, 0.1629, 0.9098], ["O", 0.3516, 0.9501, 0.9053], ["O", 0.3358, 0.1698, 0.964], ["Ta", 0.9995, 0.3254, 0.6989], ["O", 0.6229, 0.9393, 0.7274], ["O", 0.6823, 0.7024, 0.8404], ["Ta", 0.0078, 0.5665, 0.92], ["Ta", 0.3482, 0.3792, 0.7008], ["O", 0.1233, 0.8219, 0.6764], ["Zr", 0.9329, 0.0711, 0.8391], ["Ta", 0.5899, 0.1369, 0.8074], ["O", 0.2867, 0.7086, 0.7886], ["O", 0.6259, 0.8035, 0.6744], ["O", 0.637, 0.3292, 0.9603], ["O", 0.9724, 0.6772, 0.7366], ["O", 0.3796, 0.2995, 0.7361], ["O", 0.6946, 0.3649, 0.7323], ["O", 0.211, 0.8247, 0.9605], ["Ta", 0.1696, 0.7332, 0.7579], ["O", 0.3278, 0.2141, 0.6759], ["O", 0.8084, 0.635, 0.9595], ["O", 0.2122, 0.6477, 0.91], ["Ta", 0.1813, 0.3153, 0.775], ["Ta", 0.74, 0.9274, 0.7634], ["O", 0.8549, 0.8819, 0.734], ["O", 0.156, 0.9823, 0.7241], ["O", 0.3521, 0.4704, 0.7878], ["O", 0.6322, 0.2166, 0.8484], ["O", 0.5008, 0.4918, 0.673], ["O", 0.8382, 0.6899, 0.6764], ["Zr", 0.1017, 0.1705, 0.9305], ["O", 0.3595, 0.6798, 0.9639], ["O", 0.5424, 0.8513, 0.9117], ["Ta", 0.6438, 0.5066, 0.9321], ["O", 0.4533, 0.1689, 0.7885], ["O", 0.2996, 0.7577, 0.7271], ["Ta", 0.7195, 0.0292, 0.9327], ["Ta", 0.7842, 0.318, 0.8786], ["O", 0.4688, 0.9455, 0.823], ["O", 0.7946, 0.4741, 0.9074], ["Ta", 0.9775, 0.8437, 0.704], ["O", 0.1983, 0.8166, 0.8499], ["O", 0.8928, 0.248, 0.8469], ["O", 0.6873, 0.8771, 0.9622], ["Ta", 0.4727, 0.7669, 0.704], ["O", 0.8644, 0.265, 0.7293], ["O", 0.0018, 0.5142, 0.9616], ["O", 0.7706, 0.3449, 0.7935], ["O", 0.0119, 0.5552, 0.7807], ["O", 0.8209, 0.1696, 0.9637], ["O", 0.0096, 0.0147, 0.9626], ["O", 0.3131, 0.1075, 0.8585], ["O", 0.469, 0.4256, 0.8401], ["Ta", 0.1564, 0.9261, 0.8814], ["O", 0.0037, 0.4785, 0.6767], ["O", 0.0142, 0.3053, 0.7898], ["O", 0.156, 0.3475, 0.7297], ["O", 0.9905, 0.9879, 0.675], ["O", 0.457, 0.0891, 0.7296], ["Ta", 0.353, 0.8034, 0.9328], ["Zr", 0.4458, 0.1483, 0.9296], ["O", 0.4326, 0.6978, 0.8542], ["O", 0.5044, 0.0021, 0.9601], ["O", 0.8517, 0.1742, 0.674], ["Ta", 0.9675, 0.4238, 0.819], ["O", 0.3322, 0.6762, 0.672], ["O", 0.0189, 0.966, 0.863], ["O", 0.0326, 0.747, 0.9032], ["Ta", 0.3125, 0.7531, 0.8312], ["Ta", 0.8117, 0.4909, 0.7607], ["O", 0.8743, 0.9881, 0.7978], ["O", 0.6449, 0.6495, 0.9048], ["O", 0.4321, 0.5863, 0.7189], ["O", 0.5189, 0.9891, 0.6759], ["O", 0.1735, 0.1405, 0.7744], ["O", 0.2204, 0.908, 0.7754], ["O", 0.8913, 0.0789, 0.9128], ["O", 0.2192, 0.3026, 0.8924], ["O", 0.1723, 0.3414, 0.6731], ["Zr", 0.5601, 0.5762, 0.8057], ["O", 0.7395, 0.9543, 0.8635], ["O", 0.1494, 0.5455, 0.8348], ["O", 0.7027, 0.5599, 0.7791], ["O", 0.6552, 0.2933, 0.6744], ["O", 0.6841, 0.067, 0.7809], ["Ta", 0.6149, 0.7635, 0.8737], ["O", 0.5109, 0.5017, 0.9619], ["O", 0.1535, 0.234, 0.8286], ["Ta", 0.3101, 0.0945, 0.7522], ["O", 0.5081, 0.3352, 0.9081], ["O", 0.8693, 0.4766, 0.8486], ["O", 0.601, 0.7586, 0.7795], ["O", 0.9733, 0.3951, 0.8996], ["Ta", 0.302, 0.2745, 0.8573], ["O", 0.1624, 0.325, 0.9621]]}, "definitions": "The barrier for holes is the channel's valence edge less the insulator's, and that for electrons is the insulator's conduction edge less the channel's. By our own rule, the glass's valence edge passes over one filled level for every 20 anions, which in oxides usually puts it 0.2 to 0.7 eV under the highest, and with nitrogen can put it further. Its conduction edge passes over up to as many empty levels that are spread over fewer than ten atoms.", "run_times": ["r²SCAN and HSE06 on the channel's crystal (8 atoms): 8 s on 16 vCPUs (Intel Xeon).", "melt, quench and vibrations of the glass with PET-MAD, 6 runs (102 atoms): 1,715 to 2,335 s each on 4 vCPUs (AMD EPYC).", "r²SCAN relaxation of the glass in the DFT code, 6 runs (102 atoms): 155 to 706 s each on 16 vCPUs (AMD EPYC, Intel Xeon).", "levels of the glass in the DFT code, once with HSE06 and twice with dielectric-dependent PBE0, 6 runs (102 atoms): 249 to 494 s each on 16 vCPUs (AMD EPYC, Intel Xeon).", "melt and quench of the insulator on the channel with PET-MAD, 10 runs (265 atoms): 671 to 2,036 s each on 16 vCPUs (AMD EPYC, Intel Xeon).", "r²SCAN relaxation of the stack in the DFT code, 10 runs (361 atoms): 168 to 348 s each on 16 vCPUs (AMD EPYC, Intel Xeon)."]}